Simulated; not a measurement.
{"formula": "FeSi2", "space_group": "Cmce", "property": "point defect", "of": {"defect": "Sb on Si's site", "site": ["Si", "16g", 0.1282, 0.2265, 0.4506]}, "method": {"name": "r²SCAN supercell at one k-point, searched from several starting structures in PBEsol, corrected for its size, and set against HSE06's band edges, with the energies of the states that are stable or nearly so from a larger supercell of 144 atoms", "program": "VASP 6.6.1, with our DFT code for the band edges and the permittivity, and pydefect 0.10.1 for the correction", "known_error": "Twenty donors' levels were 0.15 eV from measured ones on average, but the seven deeper than 0.1 eV were 0.4 off and the worst 1.4; formation energies were 0.5 eV off for Schottky and Frenkel pairs, nearly all in halides, and a like calculation of neutral oxygen vacancies was 0.8 eV off; those tests had no larger supercell."}, "notes": ["The remaining notes are on the crystal's structure and ground state.", "In an intermetallic compound, boride, carbide or silicide of a transition metal, the gap in r²SCAN can be too wide as well as too narrow."], "caution": "Some of these results are doubtful; see the notes after them.", "values": {"host_band_gap_eV": 1.6, "stable_charges": [1, 0], "further_charges_may_be_stable": true, "transition_levels": [{"charges": "+1/0", "above_valence_band_eV": 1.36, "below_conduction_band_eV": 0.24}], "formation_energy_with_fermi_level_at_valence_band_top_eV": {"+1": 1.6, "0": 2.96}, "formation_energy_with_fermi_level_in_mid_gap_eV": 2.39, "growth_for_these_energies": {"favours_the_defect": "most", "chemical_potentials_from_elements_at_0_K_eV": {"Sb": 0.0, "Si": -0.3}, "in_equilibrium_with": ["elemental Sb", "solid FeSi from the Materials Project"]}, "unpaired_electrons": {"+1": 0, "0": 1}}, "structure": {"cell": {"a": 9.815, "b": 7.704, "c": 7.755}, "sites": [["Fe", "8d", 0.2168, 0, 0], ["Fe", "8f", 0, 0.1932, 0.1878], ["Si", "16g", 0.1267, 0.0444, 0.727], ["Si", "16g", 0.1282, 0.2265, 0.4506]], "relaxed_in": "r²SCAN", "starting_structure": "a measured one from the Crystallography Open Database"}, "ground_state": {"method": "r²SCAN", "program": "our DFT code", "energy_above_hull_meV_per_atom": 0, "magnetic_order": "none"}, "notes_on_the_results": {"notes": ["Charges from +1 to −1 were calculated, in a supercell of 72 atoms whose images lie 9.8 Å apart. There, at one mean-value k-point, away from Γ, VASP relaxed 38 defect structures with PBEsol, and then, with r²SCAN, the best at each charge that the defect held. A relaxation stops, often at its first step in the second functional, once it is predicted to gain under 4 meV more in the first or 8 meV in the second, and that gain is counted. One that runs out of steps may have up to 50 meV left. The size correction (after Kumagai and Oba) uses a static permittivity of 38 to 40 by axis. Each of two sites of Si had its own search through the charges. The numbers here are for the site Si2, on which the defect costs least in r²SCAN, to within 0.05 eV, at a charge of 0.", "Aligned by the mean electrostatic potential, HSE06's valence-band top lies 0.30 eV below r²SCAN's, and its conduction-band bottom 0.38 eV above r²SCAN's, whose gap is 0.92 eV with the supercell's settings. Unless it is said below, a deep level stays put while those edges move, so its depth changes by that edge's shift.", "With r²SCAN, VASP also relaxed the states that are stable or nearly so in a larger supercell, of 144 atoms whose images lie 12.5 Å apart, and corrected them likewise. That changed their energies by −0.04 eV at +1, −0.08 eV at 0 and −0.13 eV at −1. The results include those changes, while the structures, the relaxation that follows a capture and any other state's energy are the first cell's. Counting from the valence-band top, the first cell alone gave (+1/0) at 1.39 eV.", "At a charge of 0 the electron has a wide orbital made of the band's own states, so that electron's energy is counted from the conduction-band bottom, and moves with it from r²SCAN to HSE06. It isn't clear whether one of its orbitals shifts with a band edge from r²SCAN to HSE06, which leaves its acceptor level (between 1.07 and 1.60 eV above the valence-band top) unsettled.", "At a charge of +1, it has 4 Fe at 2.40 to 2.45 Å and 5 Si at 2.59 to 2.69 Å, where Si had 4 Fe at 2.31 to 2.41 Å and 5 Si at 2.47 to 2.56 Å. At a charge of 0, with one unpaired electron and 56% of the atoms' spin on two Fe, it has 4 Fe at 2.41 to 2.48 Å and 5 Si at 2.59 to 2.69 Å, where Si had 4 Fe at 2.31 to 2.41 Å and 5 Si at 2.47 to 2.56 Å.", "The following capture's numbers are only for information, and aren't settled, since a carrier has a wide orbital, which so small a cell confines. At a charge of 0 the defect can capture a hole from the valence-band top, which frees 1.36 eV. The atoms then move, by 1.0 amu^½ Å in mass-weighted distance, and give 0.13 eV to phonons, so the emission peaks at 1.23 eV. Of that relaxation, 0.04 eV is the correction for the cell's size, mostly for the ions' polarisation beyond it. The motion and its forces are only those within the cell. By the forces that set off that motion, the phonons' mean energy is 37 meV, and so the Huang–Rhys factor is 3.5. That makes the band 0.16 eV wide at half its height in the cold, and 0.21 eV at 300 K. The two states' parabolas cross 3.0 eV up, which is the classical barrier to capture without light. Any error in HSE06's gap passes into these energies.", "This method has missed carriers that trap themselves on low-spin Co in its oxides, so it may miss one on Fe here, and a level near a band edge may in truth be deeper. At a charge of −1 the extra electrons spread widely from each of the search's usual starting structures that settled in PBEsol, whose conduction band lies too low. A DX centre isn't ruled out.", "The levels on the other site are only for information, and are from r²SCAN's energies in the first supercell, counted from HSE06's valence-band top. On Si1 it costs 0.23 eV more in mid-gap, and has (+1/0) at 1.39 eV.", "These further numbers aren't settled. A state at a charge of −1 isn't counted, since a carrier is too loosely held for this method to be trusted on its energy. If it is counted, then by r²SCAN's own states, at +1, 0 and −1, (0/−1) lies 0.07 eV below the conduction-band bottom. A carrier in a wide orbital is counted from its band edge there, and moves with it from r²SCAN to HSE06. The energy of so spread an electron depends on the cell. At its one k-point, the perfect crystal's lowest empty level lies 0.10 eV above the conduction-band bottom.", "Only the nearest neighbours are listed, so longer bonds may be left out. An element's sites are numbered in the order in which the structure lists them. HSE06 may make the gap of a non-magnetic compound of Fe far too wide, as it does pyrite's by over 1 eV, so levels may lie nearer one edge or both than is given. The edges' error also passes into the formation energies of charged states, and of those with a shallow or localised carrier."]}, "run_times": {"this_property": ["Our DFT code, r²SCAN single point (24 atoms, 36 k-points): 13 s on 4 vCPUs (AMD EPYC).", "Our DFT code, HSE06 single point with band energies (24 atoms, 64 k-points, bands at 4 k-points): 3.9 min on 16 vCPUs (AMD EPYC).", "Our DFT code, r²SCAN single point with band energies (24 atoms, 64 k-points, bands at 4 k-points): 18 s on 4 vCPUs (AMD EPYC).", "Our DFT code, r²SCAN DFPT Γ-point phonons, permittivity and Born charges with their ground state (24 atoms, 72 k-points, further k-points of its own for the field's response): 91 s on 16 vCPUs (AMD EPYC).", "pydefect, finite-size charge corrections, 42 runs: 2 to 4 s each on 4 vCPUs, summing to 92 s.", "Its runs, timed or not, include those on the perfect crystal, and any on an element, but not those behind its hull of competing phases."]}}